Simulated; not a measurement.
{"formula": "Ca2Pd2Ga", "space_group": "C2/c", "property": "surface energy and work function", "of": {"face": "(0 0 1)", "terminations": ["Ga, with Ca at 0.76 Å beneath it as cut", "Ca, with 2 Pd at 1.14 Å beneath it as cut"]}, "method": {"name": "r²SCAN on a slab", "program": "dft", "known_error": "In our r²SCAN tests, work functions were 0.2 eV too low on average and up to 0.7 (37 faces of 16 crystals), and five elements' mean surface energies within 21% of measurement; compounds' are untested."}, "notes": ["The surface stress is rough: in our test on one face of a metal, it went from 0.8 to 1.9 N/m with the mesh and the thickness.", "The cut breaks 14.3 Ca–Ga (3.37 to 3.40 Å), 14.3 Ca–Pd (3.08 to 3.10 Å), 10.7 Ca–Ca (3.61 to 3.65 Å) and 7.1 Pd–Ga (2.53 to 2.58 Å) bonds per nm², for the two new faces together.", "The slab's two sides differ, so its energy and stress are their means, and any pair of numbers is in the order of the terminations.", "The slab is bare and stoichiometric. A learned potential (PET-OMat) chose its cut and starting positions, from which r²SCAN relaxed it, with its middle held. A reconstruction may have been missed, and no other thickness was tried."], "values": {"mean_surface_energy_J_per_m2": 1.1, "work_function_eV": [3.42, 2.59], "mean_tensile_surface_stress_averaged_over_directions_N_per_m": 1.1, "outer_atoms_move_out_from_slab_middle_A": [{"Ga": -0.24}, {"Ca": -0.12}]}, "structure": {"cell": {"a": 9.877, "b": 5.682, "c": 7.802, "beta": 103.09}, "sites": [["Ca", "8f", 0.1499, 0.1359, 0.1497], ["Pd", "8f", 0.1278, 0.3679, 0.5026], ["Ga", "4e", 0, 0.6337, 0.25]], "relaxed_in": "r²SCAN", "starting_structure": "a calculated one from the Materials Project", "slab": {"atoms": 20, "thickness_A": 15.2, "surface_cell": {"a": 5.7, "b": 5.7, "gamma": 120.2}}}, "ground_state": {"method": "r²SCAN", "program": "dft", "energy_above_hull_meV_per_atom": 0, "magnetic_order": "none"}, "notes_on_the_results": {"notes": ["Another cut of this face gives 1.07 J/m², as the mean of its two sides.", "Another cut of this face gives 1.07 J/m²."]}, "run_times": {"this_property": ["The learned potential PET-OMat, first guess at the structure, which DFT may not use (10 atoms): 11 s on 4 vCPUs (Intel Xeon).", "The learned potential PET-OMat, screening and relaxations of candidate slabs, 3 runs (at most 112 atoms): from 46 s (1 face) to 2.3 min (15 faces) on 16 vCPUs (AMD EPYC), summing to 4.0 min.", "r²SCAN relaxation in a fixed cell, 5 runs (cell with vacuum, 4 steps): from 45 s (30 atoms, 35 k-points) to 1.9 min (40 atoms, 28 k-points) on 16 vCPUs (AMD EPYC), summing to 6.0 min.", "r²SCAN single point, 10 runs: from 20 s (10 atoms, 900 k-points) to 2.6 min (40 atoms, 60 k-points, cell with vacuum) on 16 vCPUs (AMD EPYC), summing to 12 min.", "Together these used 5.8 vCPU-hours.", "These runs were for 5 cuts of its faces together."]}}